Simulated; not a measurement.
{"formula": "C4H7Al3FN2O12P3", "space_group": "P-1", "property": "Bader charges", "method": {"name": "r²SCAN+rVV10, with Bader's analysis of the density", "program": "our DFT code", "known_error": "In our tests on over 100 crystals, our DFT code's and VASP's mean charges of an element differed by 0.01 e in the median, and by about 0.3 e at most, in perchlorates, where our DFT code's match a calculation with all the electrons."}, "notes": ["Sites are numbered by element in the order of the structure's list, and are given only where an element's atoms differ by 0.05 e or more.", "A Bader charge is not an oxidation state: in a salt it's usually smaller, and in an alloy it also counts how the atoms share the space.", "Our own script averages the atoms' charges, and gives any maximum of the density on a bond between two like atoms of a non-metal or metalloid to those atoms.", "The remaining notes are on the crystal's structure and ground state.", "The gap in r²SCAN+rVV10 is typically 20 to 30% too narrow, by our tests."], "structure": {"cell": {"a": 9.107, "b": 9.139, "c": 9.237, "alpha": 86.78, "beta": 76.8, "gamma": 89.73}, "sites": [["Al", "2i", 0.1093, 0.3816, 0.156], ["Al", "2i", 0.1293, 0.1525, 0.5763], ["Al", "2i", 0.3652, 0.5637, 0.5839], ["C", "2i", 0.2697, 0.8508, 0.0104], ["C", "2i", 0.2915, 0.9209, 0.1303], ["C", "2i", 0.4854, 0.7761, 0.0575], ["C", "2i", 0.4966, 0.9193, 0.2751], ["P", "2i", 0.1227, 0.8164, 0.5971], ["P", "2i", 0.1256, 0.382, 0.8229], ["P", "2i", 0.3323, 0.3503, 0.3523], ["O", "2i", 0.0121, 0.7454, 0.7329], ["O", "2i", 0.0357, 0.5579, 0.1573], ["O", "2i", 0.0483, 0.8265, 0.4631], ["O", "2i", 0.1424, 0.2502, 0.7271], ["O", "2i", 0.1543, 0.9724, 0.6364], ["O", "2i", 0.1482, 0.3223, 0.9754], ["O", "2i", 0.24, 0.502, 0.7611], ["O", "2i", 0.2651, 0.4633, 0.4626], ["O", "2i", 0.2691, 0.7352, 0.5596], ["O", "2i", 0.2709, 0.1961, 0.4172], ["O", "2i", 0.2827, 0.3789, 0.204], ["O", "2i", 0.4951, 0.6527, 0.6886], ["N", "2i", 0.3916, 0.7613, 0.9676], ["N", "2i", 0.427, 0.8728, 0.1572], ["H", "2i", 0.1795, 0.8571, 0.9526], ["H", "2i", 0.2239, 0.9992, 0.1988], ["H", "2i", 0.4165, 0.703, 0.872], ["H", "2i", 0.3864, 0.1151, 0.7501], ["H", "2i", 0.4374, 0.8677, 0.3814], ["H", "2i", 0.49, 1.0379, 0.279], ["H", "2i", 0.4081, 0.2785, 0.95], ["F", "2i", 0.4842, 0.3952, 0.5867]], "relaxed_in": "r²SCAN+rVV10", "starting_structure": "a measured one from the Crystallography Open Database"}, "values": {"mean_charges_e": {"Al": 2.61, "C": 0.56, "P": 3.93, "O": -1.63, "N": -1.34, "H": 0.19, "F": -0.91}, "charges_of_unlike_sites_e": {"C1": 0.44, "C2": 0.41, "C3": 1.1, "C4": 0.29, "O1": -1.65, "O2": -1.64, "O3": -1.65, "O4": -1.64, "O5": -1.64, "O6": -1.64, "O7": -1.62, "O8": -1.61, "O9": -1.62, "O10": -1.64, "O11": -1.64, "O12": -1.6, "H1": 0.15, "H2": 0.15, "H3": 0.56, "H4": 0.08, "H5": 0.13, "H6": 0.08, "H7": 0.21}, "mean_basin_volumes_Å3": {"Al": 3.4, "C": 10.6, "P": 2.7, "O": 17.7, "N": 13.3, "H": 5.7, "F": 13.9}}, "ground_state": {"method": "r²SCAN+rVV10", "program": "our DFT code", "energy_above_hull_meV_per_atom": 90, "magnetic_order": "none"}, "notes_on_the_results": {"notes": ["The basins leave out 5% of the cell, where the density is under 0.001 electrons per bohr³."]}, "run_times": {"this_property": ["Our DFT code, r²SCAN+rVV10 single point with Bader charges (64 atoms, 60 k-points): 59 s on 16 vCPUs (AMD EPYC)."]}}